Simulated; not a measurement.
{"formula": "NpOCl4", "space_group": "I4/m", "property": "lattice thermal conductivity", "of": {"temperature_K": 600}, "method": {"name": "the phonons' Boltzmann equation with three-phonon, four-phonon and isotope scattering but none by spins, and wave-like tunnelling between branches, on forces from r²SCAN+rVV10", "program": "The DFT code, phono3py 4.13 and FourPhonon 1.3, with our own scripts for the force constants", "known_error": "In our tests near 300 K, some in PBEsol, crystals that were too anharmonic for this method or had imaginary modes came out at 0.3 to 4 times the measured value."}, "notes": ["The crystal is taken as perfectly ordered, and any mixing of its elements on one kind of site, as in a solid solution, would usually lower the conductivity, and greatly if their masses differ widely.", "Np is taken as one isotope, and the defects that radioactive decay leaves in a real crystal, which lower its conductivity, are left out.", "Wavevectors q are in the reciprocal axes of the conventional cell.", "The vibrations are calculated without spin–orbit coupling, which can shift them with such heavy atoms.", "We haven't tested the vibrations of any compound of Np, Pu, Am or Cm against measurement.", "The remaining notes are on the crystal's structure and ground state.", "A partly filled 5f shell has several states in r²SCAN, and a calculation can end in one that is up to 0.1 eV per atom above the lowest, with another gap and another ranking of the magnetic orders.", "The ground state's moments on neptunium are the spins alone, without the orbital moments that spin–orbit coupling brings. The real moments on neptunium, and their order, may be quite different, or they may vanish.", "r²SCAN puts the filled 5f levels of neptunium too high and the empty ones too low, so the real gap may be much wider than r²SCAN's, as it was by 1.5 to 2 eV in our tests of three dioxides.", "With spin–orbit coupling a gap in r²SCAN+rVV10 is usually too narrow, so it needn't be nearer the real one than the gap without.", "r²SCAN+rVV10 can choose the wrong magnetic order, or give one to a crystal that really has none."], "caution": "Some of these results are doubtful; see the notes after them.", "values": {"conductivity_W_per_m_K": null}, "structure": {"cell": {"a": 8.758, "c": 4.047}, "sites": [["Np", "2a", 0, 0, 0], ["O", "2b", 0, 0, 0.5], ["Cl", "8h", 0.0727, 0.2708, 0]], "relaxed_in": "r²SCAN+rVV10", "starting_structure": "a calculated one, made by putting other elements into a structure from the Materials Project or the Crystallography Open Database and relaxing it with the learned potential PET-OMat"}, "ground_state": {"method": "r²SCAN+rVV10", "program": "dft", "energy_above_hull_meV_per_atom": 25, "magnetic_order": "antiferromagnetic"}, "notes_on_the_results": {"notes": ["The conductivity isn't settled, since at 600 K the calculated widths of its phonons are on average 12.2% of their frequencies, and we trust this perturbation theory only up to 8%. Without four-phonon scattering, whose calculated rates are unsure once they are so high, the mean width would be 5.7%. The fitted force constants give no imaginary phonon.", "The solution itself came to 0.95 W/(m K), as a mean over directions. That and the figures below may be far off, and count as no values. In our tests, crystals that were too anharmonic mostly came out at 0.4 to 0.9 times their measured conductivities, but CuI at 4 times. The force constants were fitted to the forces in 76 randomly displaced supercells, with Born charges found by perturbation theory with PBEsol+U, on the crystal as relaxed in that, with a U of 4 eV on Np.", "By direction, the solution came to 0.38 W/(m K) in the plane of a and b, and 2.09 along c. The lowest isn't settled, since much of it is tunnelling between modes, which this method overestimates across weakly bound layers or chains.", "The forces are those of the antiferromagnetic state that was calculated, at 0 K. Its spins then have less symmetry than the crystal, so the fit averages the force constants over their domains, and misses the harmonic forces by 1.5%. Heat that the spins carry is left out, and so is their scattering of phonons. That scattering would lower the lattice's part, above all where the spins are disordered. In our test at 300 K, MnF₂, MnO and MnTe, and NiO and Fe₂O₃ with a U, came out at 0.7 to 1.4 times their measured conductivities, but Cr₂O₃ at 3.4 times.", "The heat capacity is 1.56 MJ/(m³ K). In displacements as large as classical thermal motion's, the cubic forces are 26% of the harmonic ones. The strongest bonds set that figure, which says little of a loosely held atom. Over all the modes, most of which carry little heat, the phonons' widths are on average 12.2% of their frequencies, and would be 5.7% without four-phonon scattering. Four-phonon collisions make 35% of the scattering of those that carry the heat.", "Half of the heat is carried by phonons below 60 cm⁻¹, and nine tenths below 498, in a spectrum that reaches 688 and whose widest gap runs from 360 to 421. Half is carried by free paths of over 4.2 nm, in modes that hold 2.5% of the heat capacity. Half is carried by phonons that are faster than 4.3 km/s, and half by those that live longer than 1.1 ps. These medians follow whichever modes still carry the heat, so more scattering can raise them.", "By frequency, in steps of 100 cm⁻¹ from zero, the shares of the heat are 60, 9, 15, 3, 4 and 8%, with 2% above 600. By branch, counted from the lowest at each wavevector, the first 6 carry 10, 9, 33, 5, 2 and 1%, and the other 12 together 40%.", "These are the 8 modes with the largest shares of the heat on this mesh of 1,666 wavevectors, each with its number of equivalent wavevectors, its frequency, speed and lifetime, and their joint share: branch 3 at q = (1/7, 0, 1/17), ×8, 33 cm⁻¹, 6.0 km/s, 4.0 ps, 4.0%; branch 3 at q = (1/7, 1/7, 1/17), ×8, 35 cm⁻¹, 5.8 km/s, 3.9 ps, 3.3%; branch 3 at q = (2/7, 0, 1/17), ×8, 37 cm⁻¹, 5.6 km/s, 3.7 ps, 2.5%; branch 3 at q = (0, 0, 1/17), ×2, 32 cm⁻¹, 6.2 km/s, 8.3 ps, 2.3%; branch 18 at q = (1/7, 0, 1/17), ×8, 569 cm⁻¹, 34 km/s, 0.09 ps, 1.7%; branch 3 at q = (2/7, 1/7, 1/17), ×8, 38 cm⁻¹, 5.5 km/s, 2.8 ps, 1.7%; branch 3 at q = (1/7, 2/7, 1/17), ×8, 38 cm⁻¹, 5.4 km/s, 2.5 ps, 1.5%; branch 3 at q = (3/7, 0, 1/17), ×8, 42 cm⁻¹, 5.1 km/s, 2.5 ps, 1.3%. The modes nearest Γ also stand for the longer waves that the mesh misses, so their shares, and those of the lowest frequencies, depend on the mesh. The four-phonon rates are sampled at random, so the lifetime and share of a mode that is scattered mostly that way can be far off.", "It would be 76% higher without four-phonon scattering, the same with one isotope of each element, and 9% lower by relaxation times, which treat every collision as resisting the flow. The rise without four-phonon scattering is more than those collisions' share suggests, partly since it rests on modes with little other scattering, which are sampled coarsely. Tunnelling between modes gives 13% of it, or 0.13 W/(m K), which is left out of the shares of the heat above. Our own correction for the longest sound waves, which phono3py's mesh samples poorly, gives 5% of the conductivity. In grains of 100 nm, whose walls scatter every phonon, it is 0.89 W/(m K), or 94% as much. That includes 0.13 W/(m K) of tunnelling, which was calculated again with the walls' scattering added to the modes' widths. Of the heat in those grains, tunnelling aside, half is carried below 66 cm⁻¹ and nine tenths below 512, and the lowest three branches carry 49%. Tunnelling isn't calculated again for the mean values without four-phonon scattering and with one isotope of each element, but is held at 0.13 W/(m K).", "By the fitted force constants, the lowest optical mode at Γ is 70 cm⁻¹, moving the atoms mostly perpendicular to c, with 100% of its kinetic energy on Cl; and the lowest mode of the waves that double the cell, at q = (1/2, 1/2, 0), is 20 cm⁻¹, moving the atoms mostly perpendicular to c, with 64% of its kinetic energy on Np and 32% on Cl. Under 40 cm⁻¹ the fit can be off by tens of cm⁻¹, and can hide a weak instability. A mode can be low because its atoms are heavy, so these shares needn't show which atom is held most loosely.", "At 600 K its phonons are strongly damped. Heat then also shifts their frequencies, which is left out, and can change the value by a third or more.", "A separate calculation of its harmonic spectrum, by frozen waves, found no imaginary mode at its own wavevectors.", "The remaining notes are on the crystal's structure and ground state.", "The crystal's relaxation moved far from the starting structure."]}, "run_times": {"this_property": ["Drawing of randomly displaced supercells: 1 s on 4 vCPUs (AMD EPYC).", "r²SCAN+rVV10 single point, 80 runs (spin-polarised): from 1.7 min (36 atoms, 6 k-points) to 17 min (60 atoms, 9 k-points) on 16 vCPUs, summing to 7.5 h.", "PBEsol+U single point, 4 runs (12 atoms, spin-polarised): from 13 s (18 k-points, light settings) to 39 s (36 k-points) on 4 vCPUs (Intel Xeon), summing to 1.7 min.", "PBEsol+U search for the lowest filling of the orbitals, 2 runs (12 atoms, 12 k-points, spin-polarised, light settings): 16 to 19 s each on 4 vCPUs (Intel Xeon).", "PBEsol+U relaxation, 2 runs (12 atoms, spin-polarised): 45 s (128 k-points, 2 steps) and 2.9 min (36 k-points, 15 steps) on 16 vCPUs (Intel Xeon).", "PBEsol+U single point with band energies, 2 runs (12 atoms, 128 k-points, spin-polarised): 15 s (bands at 38 k-points) and 19 s (bands at 76 k-points) on 16 vCPUs (AMD EPYC).", "PBEsol+U DFPT permittivity and Born charges with their ground state (12 atoms, 75 k-points, 144-point k-mesh for the field's response in a reduced basis, 384-point k-mesh for the sum of the electric susceptibility, spin-polarised): 5.7 min on 16 vCPUs (Intel Xeon).", "phono3py and FourPhonon, phonon Boltzmann transport with three-phonon scattering and randomly sampled four-phonon processes, after a fit of force constants to given forces (6 atoms, 1,666 three-phonon q-points): 2.0 min on 16 vCPUs (Intel Xeon).", "Together these used 123 vCPU-hours."]}}